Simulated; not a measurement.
{"formula": "Pd5ZnAl6", "space_group": "P2/m", "property": "plasma frequency and Fermi velocity", "method": {"name": "r²SCAN", "program": "The DFT code and BoltzTraP2 26.3.1", "known_error": "In our tests on 28 metals, its plasma frequencies missed the measured ones by 13% in the median and were mostly too high, most of all in the magnets Fe and FeSn, at 1.7 and 2.6 times the measured."}, "notes": ["BoltzTraP2 interpolated the bands from 6622 irreducible k-points. The sums over the Fermi surface are at 300 K, without spin–orbit coupling. The plasma frequency is Drude's, unscreened. All electrons are taken to have one mean free path λ, which isn't calculated. Correlations that make electrons heavier are left out."], "values": {"plasma_frequency_eV": 6.62, "rms_fermi_velocity_1e5_m_per_s": 9.95, "resistivity_times_mean_free_path_1e-16_ohm_m2": 11.5, "lowest_plasma_frequency_eV": 6.2, "highest_plasma_frequency_eV": 7.05, "resistivity_times_mean_free_path_along_best_axis_1e-16_ohm_m2": 10.2, "resistivity_times_mean_free_path_along_worst_axis_1e-16_ohm_m2": 13.0}, "structure": {"cell": {"a": 4.3, "b": 6.16, "c": 6.8, "beta": 108.13}, "sites": [["Pd", "1a", 0, 0, 0], ["Pd", "2m", 0.335, 0, 0.6697], ["Pd", "2n", 0.3348, 0.5, 0.672], ["Zn", "1b", 0, 0.5, 0], ["Al", "2j", 0.5, 0.245, 0], ["Al", "4o", 0.1696, 0.248, 0.3385]], "relaxed_in": "r²SCAN", "starting_structure": "a calculated one from the Alexandria database"}, "ground_state": {"method": "r²SCAN", "program": "dft", "energy_above_hull_meV_per_atom": 55, "magnetic_order": "none"}, "notes_on_the_results": {"notes": ["The plasma frequency is 7.05 eV along a, 6.58 along b and 6.20 normal to the ab plane, with a root mean square of 6.62. On their own k-mesh, these sums have 0.24 states per eV and atom at the Fermi level.", "The resistivity times λ is 10.2 × 10⁻¹⁶ Ω m² along a, 11.5 along b and 13.0 normal to the ab plane, with a harmonic mean of 11.5.", "The remaining notes are on the crystal's structure and ground state.", "The crystal's structure is within 0.1 Å of space group Cmmm."]}, "run_times": {"this_property": ["r²SCAN single point with band energies, 15 runs (12 atoms, 270 k-points): from 8 s (bands at 320 k-points) to 25 s (bands at 1,103 k-points) on 16 vCPUs (AMD EPYC), summing to 4.8 min.", "BoltzTraP2, band interpolation and Boltzmann transport, 4 runs (12 atoms, 6 bands): from 12 s (135 irreducible k-points) to 31 s (2,416 irreducible k-points) on 4 vCPUs (Intel Xeon), summing to 72 s.", "BoltzTraP2, band interpolation and Boltzmann transport (12 atoms, 6 bands, 6,622 irreducible k-points): 1.7 min on 32 vCPUs (AMD EPYC).", "Together these used 2.2 vCPU-hours."]}}